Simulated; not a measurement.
{"formula": "LaCm(PO4)2", "space_group": "I-4m2", "property": "relaxed structure and formation energy", "method": {"name": "r²SCAN", "program": "dft", "known_error": "On compounds of Pa to Cm in our tests, with or without rVV10, it missed over 50 measured formation enthalpies by 0.07 to 0.08 eV per atom and 147 volumes by 2.2% on average."}, "notes": ["DFT took every step of the relaxation. No distortion of lower symmetry was looked for, except any that an order of spins or orbitals brings, so the crystal may be unstable against one.", "The values with spin–orbit coupling rest on a further run, with no atom moved and the spins started along c. All the others leave it out. With Pa to Cm we haven't tested the coupling's effect on the formation energy against measurement, and it can differ much between functionals and between programs.", "The hull is built from a list of measured and predicted phases of these elements, in the same method. Most of those were relaxed by a learned potential and then loosely by DFT, which in a few left the potential's cell as it was.", "In our tests the cohesive energies of Th to Cm missed by up to 1 eV per atom.", "The density takes Cm's mass number as 247.", "A label such as P1 counts that element's sites, in the structure's order.", "Our list of phases has no other structure of this formula, so none was compared.", "Nearly all the compounds of Cm from which the hull is built are copies of like elements' compounds, so a missing competing phase is likelier than usual.", "Curium has no stable isotope, so this crystal is radioactive.", "The gap in r²SCAN is typically 20 to 30% too narrow, by our tests.", "With spin–orbit coupling a gap in r²SCAN is usually too narrow, so it needn't be nearer the real one than the gap without.", "r²SCAN can choose the wrong magnetic order, or give one to a crystal that really has none."], "caution": "Some of these results are doubtful; see the notes after them.", "values": {"formation_energy_eV_per_atom": -3.197, "energy_above_hull_meV_per_atom": 31, "cohesive_energy_eV_per_atom": 6.3, "band_gap_eV": 4.65, "gap_is_direct": false, "least_direct_gap_eV": 5.11, "density_g_per_cm3": 5.96, "volume_Å3_per_atom": 13.36, "magnetic_order": "ferromagnetic", "kind_of_order_is_decided_in_this_method": false, "net_moment_μB_per_formula_unit": 7.0, "formation_energy_with_spin_orbit_eV_per_atom": -3.188, "band_gap_with_spin_orbit_eV": 3.86, "dimensions_of_bonding": 3, "is_polar": false, "nearest_neighbours_Å": {"P–O": 1.54, "Cm–O": 2.43, "La–O": 2.45}, "neighbours": {"La": "8 O (4 at 2.45 and 4 at 2.52 Å) [distorted LaO₈ triangular dodecahedron]", "Cm": "8 O (4 at 2.43 and 4 at 2.49 Å) [distorted CmO₈ triangular dodecahedron]", "P1": "4 O at 1.55 Å", "P2": "4 O at 1.54 Å", "O1": "1 P at 1.55 Å, 1 Cm at 2.43 Å and 1 La at 2.52 Å", "O2": "1 P at 1.54 Å, 1 La at 2.45 Å and 1 Cm at 2.49 Å"}, "shortest_distances_of_other_pairs_Å": {"La–Cm": 3.91}, "lowest_mixture_of_other_formulas": [{"formula": "CmPO4", "space_group": "P2_1/c", "share_of_atoms": 0.5, "formation_energy_eV_per_atom": -3.157, "structure_is_by_analogy": true}, {"formula": "LaPO4", "space_group": "P2_1/c", "share_of_atoms": 0.5, "formation_energy_eV_per_atom": -3.298, "structure_is_from": "the Materials Project"}], "energy_above_that_mixture_meV_per_atom": 31}, "structure": {"cell": {"a": 7.155, "c": 6.266}, "sites": [["La", "2a", 0, 0, 0], ["Cm", "2c", 0, 0.5, 0.25], ["P", "2b", 0, 0, 0.5], ["P", "2d", 0, 0.5, 0.75], ["O", "8i", 0.1718, 0, 0.6496], ["O", "8i", 0.3312, 0, 0.0968]], "relaxed_in": "r²SCAN", "before_relaxation": {"source": "a guess, made by putting other elements into another crystal's structure, with its cell estimated from like compounds, by learned potentials and a fit to DFT's volumes", "space_group": "I-4m2", "cell": {"a": 7.14, "c": 6.22}, "sites": [["La", "2a", 0, 0, 0], ["Cm", "2c", 0, 0.5, 0.25], ["P", "2b", 0, 0, 0.5], ["P", "2d", 0, 0.5, 0.75], ["O", "8i", 0.1737, 0, 0.6495], ["O", "8i", 0.3315, 0, 0.0942]]}}, "notes_on_the_results": {"notes": ["Another state ties with parallel spins, which are shown by convention.", "The lowest orders that were compared lie within 1 meV per magnetic atom of each other, so in this method the crystal would order only below about 10 K, if at all, unless other pairs of spins couple more strongly.", "Through its 8 O, La shares edges with 4 Cm and 2 P, and corners with 4 P. Through its 8 O, Cm shares edges with 4 La and 2 P, and corners with 4 P. Through its 4 O, P1 shares edges with 2 La, and corners with 4 Cm. Through its 4 O, P2 shares edges with 2 Cm, and corners with 4 La.", "The formation energy is relative to double hcp La, antiferromagnetic distorted double hcp Cm, black P (measured enthalpies usually start from red P or else from white P, which lies higher) and O₂ molecules.", "The relaxed crystal is itself among the listed phases, one built by analogy with a form of GdTbP₂O₈.", "The magnetic order is undecided, since the lowest states are too close to rank with confidence.", "The gap depends on the order: in r²SCAN and on the same k-points, another state, with opposed spins and no net moment, has a gap that is 0.07 eV wider.", "The band gap runs from the top of the valence bands at the zone-boundary point k = (0.5, 0.5, 0) in the majority spin to the bottom of the conduction bands at the zone-boundary point k = (0.5, 0, 0.5) in the other. The least direct gap within one spin lies at Γ. Here k is in the reciprocal axes of the conventional cell."]}, "run_times": {"relaxation_and_ground_state": ["r²SCAN single point, 7 runs (spin-polarised): from 23 s (12 atoms, 4×4×4 k-mesh) to 1.7 min (12 atoms, 256 k-points) on 4 vCPUs (Intel Xeon), summing to 5.5 min.", "r²SCAN single point (24 atoms, 128 k-points, spin-polarised): 88 s on 16 vCPUs (Intel Xeon).", "r²SCAN relaxation (12 atoms, 4×4×4 k-mesh, spin-polarised, 6 steps): 2.1 min on 4 vCPUs (Intel Xeon).", "r²SCAN single point with band energies, 2 runs (12 atoms, 256 k-points, spin-polarised): 35 s (bands at 47 k-points) and 43 s (bands at 60 k-points) on 16 vCPUs (Intel Xeon).", "r²SCAN single point with band energies (12 atoms, 32 k-points, bands at 13 k-points, spin-polarised): 41 s on 4 vCPUs (Intel Xeon).", "r²SCAN+SOC single point with band energies (12 atoms, 32 k-points, bands at 13 k-points): 2.6 min on 4 vCPUs (Intel Xeon).", "r²SCAN+SOC single point with band energies (12 atoms, 32 k-points, with a search for the band edges over many further k-points): 94 s on 16 vCPUs (Intel Xeon).", "Together these used 1.9 vCPU-hours."]}}